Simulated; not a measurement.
{"formula": "GeSb2Te4", "space_group": "Pbam", "property": "electric field gradients and quadrupole couplings", "method": {"name": "r²SCAN+rVV10", "program": "dft", "known_error": "In our tests on 74 crystals, 83 quadrupole couplings of various elements lay typically 10% from the measured ones, and within 25% four times in five, though small ones can be far off."}, "notes": ["The gradients are for atoms at rest. Vzz is the tensor's principal value of largest size. A coupling is the size of eQVzz/h, for the isotope's tabulated quadrupole moment Q (Stone, IAEA, INDC(NDS)-0833, 2021). A site's number counts its element's sites in the structure's order.", "Spin–orbit coupling is left out, which can move the gradients at and beside Sb and Te. In our tests it moved some heavy elements' by next to nothing, and Bi's in Bi₂Se₃ by over half.", "The remaining notes are on the crystal's structure and ground state.", "The ground state's two gaps alone don't show whether spin–orbit coupling has inverted the bands.", "Without spin–orbit coupling, a narrow gap in r²SCAN+rVV10 of a compound of Sb, Te, Hg or Tl can be too wide as well as too narrow."], "caution": "The crystal's structure or ground state is in some doubt; see the notes after the results.", "values": {"sites": {"Ge": {"Vzz_1e21_V_per_m2": 1.22, "asymmetry": 0.59, "isotope": "73Ge", "quadrupole_coupling_size_MHz": 5.8, "highest_NQR_line_MHz": 0.94}, "Sb": {"Vzz_1e21_V_per_m2": -18.3, "asymmetry": 0.15, "Vzz_axis": "at 36° to its shortest bond (to Te)", "isotope": "121Sb", "quadrupole_coupling_size_MHz": 240, "highest_NQR_line_MHz": 71.7}, "Te1": {"Vzz_1e21_V_per_m2": -37.6, "asymmetry": 0.29}, "Te2": {"Vzz_1e21_V_per_m2": 34.6, "asymmetry": 0.14}}}, "structure": {"cell": {"a": 8.022, "b": 14.026, "c": 4.152}, "sites": [["Ge", "2a", 0, 0, 0], ["Sb", "4h", 0.1686, 0.3593, 0.5], ["Te", "4g", 0.1021, 0.8003, 0], ["Te", "4h", 0.2444, 0.0512, 0.5]], "relaxed_in": "r²SCAN+rVV10", "starting_structure": "a calculated one from the Alexandria database"}, "ground_state": {"method": "r²SCAN+rVV10", "program": "dft", "energy_above_hull_meV_per_atom": 83, "magnetic_order": "none"}, "notes_on_the_results": {"notes": ["Among the atoms of Sb, Vzz lies along 2 different directions.", "By Löwdin's projections, Sb's p orbital along the axis of Vzz holds 1.06 electrons, and the two across it 0.89 each on average. These counts move charge from anions to cations, so they compare only between sites with like neighbours, and to about 0.03 electron. In our tests an imbalance of under 0.2 electron followed the gradient poorly.", "The remaining notes are on the crystal's structure and ground state.", "Another structure of this formula, one from Alexandria in space group R-3m, whose strongest bonds, judged by their lengths, form layers, lies 75 meV per atom below the crystal."]}, "run_times": {"this_property": ["r²SCAN+rVV10 single point with electric field gradients (14 atoms, 84 k-points): 31 s on 4 vCPUs (AMD EPYC).", "r²SCAN+rVV10 single point (14 atoms, 84 k-points): 43 s on 4 vCPUs (AMD EPYC).", "Together these used 4.9 vCPU-minutes."]}}